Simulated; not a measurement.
{"material": "amorphous Co₈₄Hf₁₆", "nominal_atomic_percent": {"Co": 84.0, "Hf": 16.0}, "how_its_cells_were_made": "The learned potential PET-OMat-S 1.0 cooled 4 melts of about 100 atoms (starting temperature 1800 to 2000 K) at 14 to 16 K/ps, with its pressure corrected to DFT's, to 45% of their starting temperature, and then to 300 K in a few ps. VASP, in r²SCAN at one k-point, with collinear spin from a ferromagnetic start, then relaxed each glass's atoms and volume at 0 K. So fast a quench leaves more disorder than a real glass has, and the composition may really crystallise or unmix.", "cell": "Number 4 of 4. One cell's values scatter about the glass's.", "atoms_in_the_cell": {"Co": 84, "Hf": 16}, "structure": {"method": "A learned potential's quench, relaxed in r²SCAN by VASP.", "cubic_cell_side_angstrom": 10.756, "positions_angstrom": {"Co": [[9.56, 10.28, 9.79], [8.39, 8.31, 9.58], [3.41, 3.31, 1.45], [5.57, 1.04, 5.5], [8.42, 7.26, 7.51], [3.79, 7.1, 5.97], [6.74, 9.65, 4.31], [6.98, 2.66, 4.15], [2.34, 3.45, 7.9], [0.15, 10.75, 2.7], [1.63, 7.13, 1.82], [4.91, 3.3, 5.14], [0.03, 3.14, 8.11], [7.2, 4.95, 0.93], [10.42, 8.22, 3.73], [7.81, 5.0, 7.13], [9.51, 2.22, 10.29], [8.19, 10.1, 7.68], [3.37, 1.08, 0.51], [3.15, 4.84, 6.33], [10.41, 2.33, 1.86], [5.31, 10.14, 0.56], [0.53, 0.59, 0.21], [7.86, 0.68, 5.57], [10.22, 9.09, 7.65], [10.21, 6.22, 2.46], [1.28, 4.62, 2.02], [7.9, 2.67, 1.4], [4.88, 1.06, 9.47], [7.64, 9.26, 0.92], [9.62, 4.36, 1.19], [6.12, 7.13, 7.0], [9.06, 0.44, 1.3], [1.05, 1.82, 6.35], [1.81, 9.1, 3.09], [9.24, 5.89, 4.92], [8.34, 8.54, 5.54], [10.2, 5.56, 7.14], [8.93, 1.54, 3.51], [1.9, 1.52, 2.19], [10.46, 4.15, 3.62], [10.47, 7.58, 6.03], [6.79, 2.9, 6.52], [5.47, 2.34, 0.71], [1.61, 7.06, 7.32], [0.33, 6.03, 0.2], [1.05, 9.56, 9.2], [6.23, 9.47, 6.52], [6.85, 5.18, 4.86], [1.84, 10.28, 6.92], [5.85, 7.49, 4.71], [10.43, 7.18, 9.04], [1.95, 7.58, 9.88], [0.37, 2.04, 4.15], [2.65, 5.43, 0.13], [2.07, 0.43, 4.35], [8.75, 9.88, 3.25], [3.75, 10.29, 2.38], [3.49, 9.77, 9.74], [1.27, 5.3, 8.78], [4.57, 2.66, 7.55], [1.8, 8.59, 5.42], [3.72, 3.29, 9.85], [2.05, 9.71, 0.78], [6.75, 6.14, 9.18], [5.48, 3.78, 2.68], [8.14, 4.46, 3.09], [3.41, 5.47, 2.4], [5.64, 8.74, 2.54], [10.41, 0.8, 8.07], [4.32, 10.72, 7.44], [4.98, 5.08, 0.41], [3.28, 1.51, 6.0], [6.41, 7.27, 0.46], [3.4, 8.54, 7.78], [8.75, 6.66, 0.43], [5.69, 6.18, 2.55], [5.46, 4.92, 6.86], [6.45, 0.9, 7.71], [4.24, 1.62, 3.44], [8.44, 2.17, 8.14], [3.68, 7.59, 3.48], [4.47, 5.48, 4.48], [0.92, 4.18, 6.0]], "Hf": [[1.12, 3.28, 10.6], [4.01, 5.99, 8.7], [4.12, 9.7, 4.91], [6.48, 0.66, 2.55], [3.92, 7.72, 0.8], [7.96, 7.34, 2.95], [2.55, 3.4, 4.07], [9.19, 4.78, 9.4], [1.48, 6.25, 4.39], [5.91, 8.87, 9.06], [10.35, 10.46, 5.38], [6.33, 3.57, 9.25], [10.39, 8.67, 0.97], [9.28, 3.11, 5.81], [2.28, 1.12, 8.81], [7.32, 0.75, 10.2]]}}, "density": {"method": "The volume that VASP's r²SCAN gave after the learned potential's quench.", "known_error": "Against 31 measured amorphous metals it was 3% high on average, and its root-mean-square error in a change was 9%.", "g_per_cm3": 10.4}}